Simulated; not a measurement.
{"formula": "Rb2CeTe3", "space_group": "C2/m", "property": "spin–orbit splittings at the band edges", "method": {"name": "r²SCAN with spin–orbit coupling", "program": "dft", "known_error": "In our tests on 11 semiconductors with no atom heavier than tellurium, r²SCAN's split-off energies were typically 5% under the measured ones (in Carrier and Wei, arXiv:cond-mat/0403409), while its gaps are usually too narrow, and its spin splittings have had only one test against measurement (Sakano et al., arXiv:1205.3005)."}, "notes": ["The bands, and so the gap, were made self-consistent with spin–orbit coupling, with no atom moved.", "The crystal has an inversion, which with time reversal keeps every level twofold, so no band's spins are split.", "Coordinates of k are in the reciprocal axes of the conventional cell.", "The remaining notes are on the crystal's structure and ground state.", "r²SCAN leaves the 4f electron of trivalent Ce at the Fermi level, which can make an insulator a metal. A partly filled 4f shell has several states in r²SCAN, and a calculation can end in one that is up to 0.1 eV per atom above the lowest.", "Without spin–orbit coupling, a narrow gap in r²SCAN+rVV10 of a compound of Sb, Te, Hg or Tl can be too wide as well as too narrow.", "With spin–orbit coupling a gap in r²SCAN+rVV10 is usually too narrow, so it needn't be nearer the real one than the gap without."], "caution": "The crystal's structure or ground state is in some doubt; see the notes after the results.", "structure": {"cell": {"a": 8.222, "b": 14.215, "c": 8.79, "beta": 108.31}, "sites": [["Rb", "2a", 0, 0, 0], ["Rb", "2d", 0, 0.5, 0.5], ["Rb", "4g", 0, 0.3486, 0], ["Ce", "4h", 0, 0.1684, 0.5], ["Te", "4i", 0.1953, 0, 0.7028], ["Te", "8j", 0.2411, 0.1874, 0.2902]], "relaxed_in": "r²SCAN+rVV10", "starting_structure": "a calculated one, made by putting other elements into a structure from the Materials Project or the Crystallography Open Database and relaxing it with the learned potential PET-OMat"}, "values": {"r²SCAN_gap_without_the_coupling_eV": 0.91, "r²SCAN_gap_with_the_coupling_eV": 0.74, "valence_top_at": "Γ", "conduction_bottom_at": "near k = (0.17, 0, −0.33)", "valence_spin_splitting_meV": 0, "valence_spin_splitting_coefficient_α_eV_Å": 0, "conduction_spin_splitting_meV": 0, "conduction_spin_splitting_coefficient_α_eV_Å": 0}, "ground_state": {"method": "r²SCAN+rVV10", "program": "dft", "energy_above_hull_meV_per_atom": 63, "magnetic_order": "none"}, "notes_on_the_results": {"notes": ["Without the coupling, neither edge is a threefold level that lies clear of the other bands, so no split-off energy is given.", "The remaining notes are on the crystal's structure and ground state.", "Its Ce comes out tetravalent, with no moment, which is doubtful in a compound without N, O, F or Cl: in our tests Ce was trivalent in all 30 such compounds that had a gap and a measured structure, though most of their formulas ask for that. So the real crystal, if it exists, may have moments on Ce, and then a narrower gap or none, whatever the method's usual error."]}, "run_times": {"this_property": ["r²SCAN single point (12 atoms, 3×3×3 k-mesh): 12 s on 4 vCPUs (Intel Xeon).", "r²SCAN single point (12 atoms, 100 k-points): 14 s on 16 vCPUs (Intel Xeon).", "r²SCAN single point with band energies, 2 runs (12 atoms, 63 k-points): 9 s (bands at 50 k-points) and 21 s (bands at 98 k-points) on 16 vCPUs.", "r²SCAN+SOC single point with band energies (12 atoms, 32 k-points, with a search for the band edges over many further k-points): 15 s on 16 vCPUs (AMD EPYC).", "Together these used 17 vCPU-minutes."]}}